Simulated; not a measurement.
{"formula": "BaAl2Se4", "space_group": "I422", "property": "electric field gradients and quadrupole couplings", "method": {"name": "r²SCAN+rVV10", "program": "dft", "known_error": "In our tests on 74 crystals, 83 quadrupole couplings of various elements lay typically 10% from the measured ones, and within 25% four times in five, though small ones can be far off."}, "notes": ["The gradients are for atoms at rest. Vzz is the tensor's principal value of largest size. A coupling is the size of eQVzz/h, for the isotope's tabulated quadrupole moment Q (Stone, IAEA, INDC(NDS)-0833, 2021).", "The remaining notes are on the crystal's structure and ground state.", "The gap in r²SCAN+rVV10 is typically 20 to 30% too narrow, by our tests."], "values": {"sites": {"Ba": {"Vzz_1e21_V_per_m2": 5.05, "asymmetry": 0.0, "isotope": "137Ba", "quadrupole_coupling_size_MHz": 28.8, "highest_NQR_line_MHz": 14.4}, "Al": {"Vzz_1e21_V_per_m2": -0.61, "asymmetry": 0.59, "Vzz_axis": "along c", "isotope": "27Al", "quadrupole_coupling_size_MHz": 2.15, "highest_NQR_line_MHz": 0.61}, "Se": {"Vzz_1e21_V_per_m2": -13.3, "asymmetry": 0.39}}}, "structure": {"cell": {"a": 8.044, "c": 6.165}, "sites": [["Ba", "2a", 0, 0, 0], ["Al", "4c", 0, 0.5, 0], ["Se", "8j", 0.1614, 0.6614, 0.25]], "relaxed_in": "r²SCAN+rVV10", "starting_structure": "a calculated one from the Alexandria database"}, "ground_state": {"method": "r²SCAN+rVV10", "program": "dft", "energy_above_hull_meV_per_atom": 9, "magnetic_order": "none"}, "notes_on_the_results": {"notes": ["By Löwdin's projections, Al's p orbital along the axis of Vzz holds 0.54 electrons, and the two across it 0.57 each on average. These counts move charge from anions to cations, so they compare only between sites with like neighbours, and to about 0.03 electron. In our tests an imbalance of under 0.2 electron followed the gradient poorly.", "The remaining notes are on the crystal's structure and ground state.", "The crystal lies 9 meV per atom above another structure of this formula, one from the Materials Project in space group Cccm."]}, "run_times": {"this_property": ["r²SCAN+rVV10 single point with electric field gradients (7 atoms, 192 k-points): 12 s on 4 vCPUs (AMD EPYC).", "r²SCAN+rVV10 single point (7 atoms, 192 k-points): 12 s on 4 vCPUs (AMD EPYC).", "Together these used 96 vCPU-seconds."]}}